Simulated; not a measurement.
{"formula": "C12H44Cl12In2N6O4", "space_group": "P-1", "property": "orbital make-up of the electronic states", "method": {"name": "r²SCAN+rVV10, with Löwdin's projections of the states", "program": "our DFT code", "known_error": "In our tests on 61 crystals, our DFT code and VASP agreed within 0.05 eV on a centre and 1 point on a share nine times in ten, but another choice of orbitals often changes a share by 10 to 60% of itself, and typically moves a centre by 0.1 eV, or by 0.3 for an early metal's d and 0.7 for a metal's p."}, "notes": ["Our DFT code projects the states on free atoms' orbitals, made orthogonal by Löwdin's method, and our own script averages over energy, so counts and shares are approximate.", "A shell's centre is the mean energy of the middle 80% of its filled states, over all its element's atoms, and its marks are the means around their 10% and 90% points. Its count includes its share of the bonds, so a formally empty shell has one too.", "Energies are from the valence-band top, and states are counted down to −12 eV, or −17 for In 5s. A shell may have gaps between its marks, so its centre is a mean and needn't be a level. Weight in a distant band can pull a mark far out, and the centre too.", "The shares of the highest filled and the lowest empty state are means over any states that are degenerate with them. Those within 0.3 eV can differ, since a flatter band nearby can outweigh that state.", "The rest of the states lies in shells that aren't named, such as most elements' outer s, or in no orbital, as between the atoms.", "These states are calculated without spin–orbit coupling, which would split In 5p.", "The remaining notes are on the crystal's structure and ground state.", "In a crystal of molecules, the gap in r²SCAN+rVV10 was typically 35 to 45% narrower than by G₀W₀ in our tests."], "caution": "Some of these results are doubtful; see the notes after them.", "values": {"filled_shells": {"N 2p": {"electrons_per_atom": 3.6, "centre_eV": -6.95, "lower_mark_eV": -10.2, "upper_mark_eV": -3.0}, "H 1s": {"electrons_per_atom": 0.6, "centre_eV": -5.44, "lower_mark_eV": -9.4, "upper_mark_eV": -3.0}, "In 5s": {"electrons_per_atom": 0.8, "centre_eV": -5.79, "lower_mark_eV": -13.7, "upper_mark_eV": -3.8}, "In 5p": {"electrons_per_atom": 0.8, "centre_eV": -2.03, "lower_mark_eV": -2.5, "upper_mark_eV": -1.9}, "C 2p": {"electrons_per_atom": 2.9, "centre_eV": -4.83, "lower_mark_eV": -8.5, "upper_mark_eV": -2.8}, "O 2p": {"electrons_per_atom": 5.0, "centre_eV": -3.49, "lower_mark_eV": -7.0, "upper_mark_eV": -1.0}, "Cl 3p": {"electrons_per_atom": 5.6, "centre_eV": -0.8, "lower_mark_eV": -2.5, "upper_mark_eV": -0.2}}, "shares_within_0.3_eV_of_the_valence_band_top_percent": {"Cl 3p": 96, "O 2p": 1, "C 2p": 1, "the rest": 1}, "shares_within_0.3_eV_of_the_conduction_band_bottom_percent": {"In 5s": 50, "Cl 3p": 32, "H 1s": 4, "C 2p": 1, "the rest": 12}, "shares_of_the_highest_filled_state_percent": {"Cl 3p": 98}, "shares_of_the_lowest_empty_state_percent": {"In 5s": 46, "Cl 3p": 27, "H 1s": 10, "C 2p": 1, "the rest": 15}}, "structure": {"cell": {"a": 7.752, "b": 9.954, "c": 11.714, "alpha": 91.83, "beta": 90.42, "gamma": 72.49}, "sites": [["N", "2i", 0.0505, 0.1998, 0.1835], ["N", "2i", 0.3108, 0.5208, 0.4869], ["N", "2i", 0.3145, 0.9368, 0.2343], ["H", "2i", -0.0201, 0.0875, 0.3145], ["H", "2i", 0.0043, 0.0227, 0.1065], ["H", "2i", 0.0854, 0.7444, 0.8288], ["H", "2i", 0.0442, 0.2367, 0.3618], ["H", "2i", 0.0891, 0.1259, 0.0129], ["H", "2i", 0.1276, 0.2674, 0.1705], ["H", "2i", 0.1855, 0.5802, 0.4592], ["H", "2i", 0.2347, 0.4518, 0.1396], ["H", "2i", 0.2353, 0.8718, 0.2481], ["H", "2i", 0.3343, 0.5561, 0.8588], ["H", "2i", 0.2832, 0.0138, 0.4049], ["H", "2i", 0.2949, 0.4312, 0.5225], ["H", "2i", 0.3067, 0.3414, 0.0433], ["H", "2i", 0.2868, 0.6249, 0.6475], ["H", "2i", 0.3214, 0.8961, 0.057], ["H", "2i", 0.3658, 0.114, 0.3089], ["H", "2i", 0.4301, 0.6723, 0.856], ["H", "2i", 0.3929, 0.0426, 0.1032], ["H", "2i", 0.3801, 0.4151, 0.3282], ["H", "2i", 0.3777, 0.7021, 0.5367], ["H", "2i", 0.4461, 0.876, 0.2464], ["H", "2i", 0.4341, 0.5757, 0.3445], ["In", "2i", 0.1356, 0.2517, 0.7316], ["C", "2i", 0.0755, 0.1468, 0.3022], ["C", "2i", 0.1018, 0.0811, 0.0973], ["C", "2i", 0.2675, 0.0566, 0.32], ["C", "2i", 0.2923, 0.9877, 0.1151], ["C", "2i", 0.3786, 0.6035, 0.5749], ["C", "2i", 0.4346, 0.4792, 0.3866], ["O", "2i", 0.3152, 0.6546, 0.8419], ["O", "2i", 0.2974, 0.3516, 0.1267], ["Cl", "2i", 0.0132, 0.5036, 0.6702], ["Cl", "2i", 0.0674, 0.8218, 0.4093], ["Cl", "2i", 0.114, 0.6959, 0.1223], ["Cl", "2i", 0.2787, 0.0048, 0.7966], ["Cl", "2i", 0.3575, 0.3281, 0.8646], ["Cl", "2i", 0.3751, 0.2098, 0.5759]], "relaxed_in": "r²SCAN+rVV10", "starting_structure": "a measured one from the Crystallography Open Database"}, "ground_state": {"method": "r²SCAN+rVV10", "program": "our DFT code", "energy_above_hull_meV_per_atom": 84, "magnetic_order": "none"}, "notes_on_the_results": {"notes": ["What a shell has below the lowest energy that is counted, as in the 2s bands of N, O and F, is left out, so its count can be short. That limit may run through a band here, so the marks and centres of N 2p may depend on it."]}, "run_times": {"this_property": ["Our DFT code, r²SCAN+rVV10 single point with density of states (80 atoms, 36 k-points, 240-point k-mesh for the density of states): 5.6 min on 16 vCPUs (Intel Xeon)."]}}